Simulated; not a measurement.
{"formula": "Sr11Ga4Sn3", "space_group": "Fm-3m", "property": "relaxed structure and formation energy", "method": {"name": "r²SCAN", "program": "dft", "known_error": "On alloys and other crystals with few anions or none in our tests, it missed measured formation enthalpies by 0.05 eV per atom and volumes by 1.5% on average. Its competing phases and elements may have used one too. Put on one zero, their energies agreed within 0.13 meV per atom in nine of ten, but about one magnetic run in fifty ended in another state."}, "notes": ["A learned potential took the relaxation's first steps, and DFT finished it. No distortion of lower symmetry was looked for, except any that an order of spins or orbitals brings, so the crystal may be unstable against one.", "The values with spin–orbit coupling rest on a further run, with no atom moved and the spins started along c. All the others leave it out.", "The hull is built from a list of measured and predicted phases of these elements, in the same method. Most of those were relaxed by a learned potential and then loosely by DFT, which in a few left the potential's cell as it was.", "The states at the Fermi level are averaged over about 0.1 eV.", "A label such as Sr1 counts that element's sites, in the structure's order.", "Our list of phases has no other structure of this formula, so none was compared.", "r²SCAN puts grey tin, the reference for Sn, about 0.1 eV per atom too far below white tin, the metal (against the real difference in Mehl et al., arXiv:2010.07168). So a metal's formation energy can be about 0.1 eV too high for each Sn atom, as our fit to measured intermetallics also finds, with a wide scatter. That changes its energy above the hull only where elemental Sn is a competing phase.", "r²SCAN can give a metal moments that are too large, or that the real one lacks, and can choose the wrong order."], "values": {"formation_energy_eV_per_atom": -0.59, "energy_above_hull_meV_per_atom": 16, "cohesive_energy_eV_per_atom": 2.86, "band_gap_eV": 0.0, "states_at_fermi_level_per_eV_per_atom": 0.41, "unenhanced_sommerfeld_coefficient_mJ_per_K2_per_mol_of_atoms": 0.96, "density_g_per_cm3": 4.16, "volume_Å3_per_atom": 35.44, "magnetic_order": "antiferromagnetic", "kind_of_order_is_decided_in_this_method": true, "net_moment_μB_per_formula_unit": 0.0, "formation_energy_with_spin_orbit_eV_per_atom": -0.591, "band_gap_with_spin_orbit_eV": 0.0, "states_at_fermi_level_with_spin_orbit_per_eV_per_atom": 0.41, "dimensions_of_bonding": 3, "is_polar": false, "nearest_neighbours_Å": {"Ga–Ga": 2.71, "Sr–Ga": 3.38, "Sr–Sn": 3.51, "Sr–Sr": 3.9}, "neighbours": {"Sr1": "12 Sr at 4.06 Å [cuboctahedron]", "Sr2": "6 Sn at 3.73 Å and 8 Sr at 3.90 Å", "Sr3": "3 Ga at 3.38 Å, 3 Sn at 3.51 Å and 7 Sr (1 at 3.90 and 6 at 4.19 Å)", "Sr4": "2 Ga at 3.41 Å, 2 Sn at 3.51 Å and 10 Sr (1 at 4.05, 5 at 4.06 and 4 at 4.19 Å)", "Ga": "3 Ga at 2.71 Å and 6 Sr (3 at 3.38 and 3 at 3.41 Å)", "Sn": "9 Sr (8 at 3.51 and 1 at 3.73 Å)"}, "lowest_mixture_of_other_formulas": [{"formula": "Sr2Sn", "space_group": "Pnma", "share_of_atoms": 0.5, "formation_energy_eV_per_atom": -0.753, "structure_is_from": "the Materials Project"}, {"formula": "Sr8Ga7", "space_group": "P2_13", "share_of_atoms": 0.476, "formation_energy_eV_per_atom": -0.481, "structure_is_from": "the Materials Project"}, {"formula": "Sr", "share_of_atoms": 0.024}], "energy_above_that_mixture_meV_per_atom": 16}, "structure": {"cell": {"a": 17.218}, "sites": [["Sr", "4a", 0, 0, 0], ["Sr", "4b", 0.5, 0.5, 0.5], ["Sr", "32f", 0.3691, 0.3691, 0.3691], ["Sr", "48h", 0, 0.1668, 0.1668], ["Ga", "32f", 0.1944, 0.1944, 0.1944], ["Sn", "24e", 0.2836, 0, 0]], "relaxed_in": "r²SCAN", "before_relaxation": {"source": "a calculated one from the Materials Project", "space_group": "Fm-3m", "cell": {"a": 17.316}, "sites": [["Sr", "4a", 0, 0, 0], ["Sr", "4b", 0.5, 0.5, 0.5], ["Sr", "32f", 0.3693, 0.3693, 0.3693], ["Sr", "48h", 0, 0.1672, 0.1672], ["Ga", "32f", 0.1937, 0.1937, 0.1937], ["Sn", "24e", 0.2832, 0, 0]]}}, "notes_on_the_results": {"notes": ["The formation energy is relative to fcc Sr (ferromagnetic in r²SCAN, unlike the real metal; the moments lower it by about 8 meV per atom), α-Ga and grey Sn.", "The relaxed crystal is itself among the listed phases, one from the Materials Project, and the Materials Project or the COD lists a sample in its space group."]}, "run_times": {"relaxation_and_ground_state": ["The learned potential PET-MAD, first guess at the structure, which DFT may not use (36 atoms): 10 s on 4 vCPUs (Intel Xeon).", "r²SCAN single point, 2 runs (36 atoms): 22 s (3×3×3 k-mesh, light settings) and 76 s (2×2×2 k-mesh, spin-polarised) on 4 vCPUs (AMD EPYC).", "r²SCAN single point, 5 runs (spin-polarised, light settings): from 17 s (36 atoms, 3×3×3 k-mesh) to 97 s (72 atoms, 16 k-points) on 16 vCPUs (AMD EPYC), summing to 4.8 min.", "r²SCAN relaxation, 5 runs (spin-polarised): from 41 s (36 atoms, 4×4×4 k-mesh, 2 steps) to 6.9 min (72 atoms, 25 k-points, 8 steps) on 16 vCPUs (AMD EPYC), summing to 14 min.", "r²SCAN single point with band energies (72 atoms, 32 k-points, bands at 26 k-points, spin-polarised): 4.2 min on 16 vCPUs (AMD EPYC).", "r²SCAN single point with density of states (72 atoms, 16 k-points, 128-point k-mesh for the density of states, spin-polarised): 2.6 min on 16 vCPUs (AMD EPYC).", "r²SCAN+SOC single point with density of states (72 atoms, 16 k-points, 128-point k-mesh for the density of states): 4.2 h on 32 vCPUs (AMD EPYC).", "Together these used 142 vCPU-hours."]}}